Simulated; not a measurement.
{"formula": "Cu5As2", "space_group": "Ibam", "property": "surface energy and work function", "of": {"face": "(1 1 0)", "termination": "Cu, with As at 0.11 Å beneath it as cut"}, "method": {"name": "r²SCAN on a slab", "program": "dft", "known_error": "In our r²SCAN tests, work functions were 0.2 eV too low on average and up to 0.7 (37 faces of 16 crystals), and five elements' mean surface energies within 21% of measurement; compounds' are untested."}, "notes": ["The surface stress is rough: in our test on one face of a metal, it went from 0.8 to 1.9 N/m with the mesh and the thickness.", "The cut breaks 22.4 Cu–As (2.47 to 2.59 Å) and 16.8 Cu–Cu (2.61 to 3.00 Å) bonds per nm², for the two new faces together.", "The slab is bare and stoichiometric. A learned potential (PET-OMat) chose its cut and starting positions, from which r²SCAN relaxed it, with its middle held. A reconstruction may have been missed, and no other thickness was tried."], "values": {"surface_energy_J_per_m2": 0.74, "work_function_eV": 4.79, "tensile_surface_stress_averaged_over_directions_N_per_m": 2.9, "outer_atoms_move_out_from_slab_middle_A": {"Cu": -0.26}}, "structure": {"cell": {"a": 5.937, "b": 11.457, "c": 5.531}, "sites": [["Cu", "4a", 0, 0, 0.25], ["Cu", "8g", 0, 0.2303, 0.25], ["Cu", "8j", 0.1909, 0.3961, 0], ["As", "8j", 0.2242, 0.6172, 0]], "relaxed_in": "r²SCAN", "starting_structure": "a measured one from the Crystallography Open Database", "slab": {"atoms": 28, "thickness_A": 10.5, "surface_cell": {"a": 5.53, "b": 7.02, "gamma": 66.8}}}, "ground_state": {"method": "r²SCAN", "program": "dft", "energy_above_hull_meV_per_atom": 52, "magnetic_order": "none"}, "notes_on_the_results": {"notes": ["Another cut of this face gives 0.73 J/m²."]}, "run_times": {"this_property": ["The learned potential PET-OMat, first guess at the structure, which DFT may not use (14 atoms): 11 s on 4 vCPUs (AMD EPYC).", "The learned potential PET-OMat, screening and relaxations of candidate slabs, 4 runs (at most 112 atoms): from 75 s (1 face) to 7.3 min (14 faces) on 16 vCPUs (AMD EPYC), summing to 12 min.", "r²SCAN relaxation in a fixed cell, 5 runs (cell with vacuum): from 36 s (28 atoms, 49 k-points, 5 steps) to 2.7 min (56 atoms, 25 k-points, 14 steps) on 16 vCPUs (AMD EPYC), summing to 7.0 min.", "r²SCAN single point, 10 runs: from 40 s (14 atoms, 1,300 k-points) to 2.1 min (84 atoms, 40 k-points, cell with vacuum) on 16 vCPUs (AMD EPYC), summing to 11 min.", "Together these used 8.1 vCPU-hours.", "These runs were for 5 cuts of its faces together."]}}